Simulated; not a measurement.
{"formula": "Nb7Fe3B8", "space_group": "P6/mmm", "property": "plasma frequency and Fermi velocity", "method": {"name": "r²SCAN", "program": "The DFT code and BoltzTraP2 26.3.1", "known_error": "In our tests on 28 metals, its plasma frequencies missed the measured ones by 13% in the median and were mostly too high, most of all in the magnets Fe and FeSn, at 1.7 and 2.6 times the measured."}, "notes": ["BoltzTraP2 interpolated the bands from 1218 irreducible k-points. The sums over the Fermi surface are at 300 K, without spin–orbit coupling, averaged over magnetic domains. The plasma frequency is Drude's, unscreened. All electrons are taken to have one mean free path λ, which isn't calculated. Correlations that make electrons heavier are left out.", "These are the figures of the magnetic order that is given, and can change much with that order.", "The remaining notes are on the crystal's structure and ground state.", "r²SCAN puts the magnetic metals Cr, Fe and Co too low in energy beside many of their compounds, so one that has been made can seem unstable, most of all where that element is among its competing phases.", "r²SCAN can give a metal moments that are too large, or that the real one lacks, and can choose the wrong order."], "caution": "The crystal's structure or ground state is in some doubt; see the notes after the results.", "values": {"plasma_frequency_eV": 2.65, "rms_fermi_velocity_1e5_m_per_s": 3.41, "resistivity_times_mean_free_path_1e-16_ohm_m2": 25.2, "lowest_plasma_frequency_eV": 2.59, "highest_plasma_frequency_eV": 2.68, "resistivity_times_mean_free_path_along_best_axis_1e-16_ohm_m2": 24.8, "resistivity_times_mean_free_path_along_worst_axis_1e-16_ohm_m2": 25.4, "spin_polarisation_of_current_percent": -9}, "structure": {"cell": {"a": 8.36, "c": 3.282}, "sites": [["Nb", "1a", 0, 0, 0], ["Nb", "6l", 0.2119, 0.4238, 0], ["Fe", "3g", 0.5, 0, 0.5], ["B", "2d", "1/3", "2/3", 0.5], ["B", "6k", 0.2173, 0, 0.5]], "relaxed_in": "r²SCAN", "starting_structure": "a calculated one from the Open Quantum Materials Database"}, "ground_state": {"method": "r²SCAN", "program": "dft", "energy_above_hull_meV_per_atom": 6, "magnetic_order": "ferrimagnetic"}, "notes_on_the_results": {"notes": ["The plasma frequency is 2.68 eV in the ab plane and 2.59 along c, with a root mean square of 2.65.", "The resistivity times λ is 25.4 × 10⁻¹⁶ Ω m² in the ab plane and 24.8 along c, with a harmonic mean of 25.2.", "The mean plasma frequency is 1.79 eV for the majority spin and 1.95 eV for the minority spin, which add in squares. In these sums the two spins have 0.11 and 0.14 states per eV and atom, with root-mean-square velocities of 3.44 and 3.38 × 10⁵ m/s. With one relaxation time, the current's spin polarisation is 9%, in favour of the minority spin.", "The remaining notes are on the crystal's structure and ground state.", "A non-collinear magnetic order, of which none was calculated, is likely to be lower."]}, "run_times": {"this_property": ["r²SCAN single point with band energies, 9 runs (18 atoms, 540 k-points, spin-polarised): from 28 s (bands at 80 k-points) to 50 s (bands at 406 k-points) on 16 vCPUs (AMD EPYC), summing to 6.0 min.", "BoltzTraP2, band interpolation and Boltzmann transport, 4 runs (18 atoms): from 4 s (12 bands, 80 irreducible k-points) to 9 s (13 bands, 1,218 irreducible k-points) on 4 vCPUs (Intel Xeon), summing to 21 s.", "Together these used 98 vCPU-minutes."]}}